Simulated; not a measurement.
{"formula": "Li3TiF6", "space_group": "C2/c", "property": "electric field gradients and quadrupole couplings", "method": {"name": "r²SCAN+U (U = 1.4 eV on Ti)", "program": "dft", "known_error": "In our tests on 74 crystals, none a known magnet or with a U, 83 quadrupole couplings lay typically 10% from the measured ones, but small ones can be far off, and in four salts with nearly degenerate d orbitals Fe's Mössbauer splittings were mostly 1.6 to 3 times too large."}, "notes": ["The gradients are for atoms at rest. Vzz is the tensor's principal value of largest size. A coupling is the size of eQVzz/h, for the isotope's tabulated quadrupole moment Q (Stone, IAEA, INDC(NDS)-0833, 2021). A site's number counts its element's sites in the structure's order.", "The gradients are those of the magnetic state, whose order, uneven filling of the orbitals or slight distortion can give a site a gradient or an asymmetry that the structure's symmetry forbids. Where it makes a site's atoms differ, the largest is given. An NQR line leaves out the hyperfine field of that order, which would split it.", "The remaining notes are on the crystal's structure and ground state.", "In our tests on five chlorides and bromides, the gap in r²SCAN with a U was up to 1.5 eV too narrow. We have tested no fluoride, whose gap may be several eV too narrow.", "r²SCAN+U can choose the wrong magnetic order, or give one to a crystal that really has none.", "A U can give moments to a compound with one d electron that really has none, as it does the metal SrVO₃, and VO₂, whose ions really pair."], "caution": "Some of these results are doubtful; see the notes after them.", "values": {"sites": {"Li1": {"Vzz_1e21_V_per_m2": -0.038, "asymmetry": 0.07, "isotope": "7Li", "quadrupole_coupling_size_MHz": 0.037, "highest_NQR_line_MHz": 0.018}, "Li2": {"Vzz_1e21_V_per_m2": -0.04, "asymmetry": 0.84, "isotope": "7Li", "quadrupole_coupling_size_MHz": 0.039, "highest_NQR_line_MHz": 0.022}, "Li3": {"Vzz_1e21_V_per_m2": 0.064, "asymmetry": 0.15, "isotope": "7Li", "quadrupole_coupling_size_MHz": 0.062, "highest_NQR_line_MHz": 0.031}, "Li4": {"Vzz_1e21_V_per_m2": -0.043, "asymmetry": 0.48, "isotope": "7Li", "quadrupole_coupling_size_MHz": 0.042, "highest_NQR_line_MHz": 0.022}, "Li5": {"Vzz_1e21_V_per_m2": -0.121, "asymmetry": 0.36, "isotope": "7Li", "quadrupole_coupling_size_MHz": 0.117, "highest_NQR_line_MHz": 0.06}, "Ti1": {"Vzz_1e21_V_per_m2": 4.97, "asymmetry": 0.31, "Vzz_axis": "towards a neighbouring F", "isotope": "49Ti", "quadrupole_coupling_size_MHz": 29.7, "highest_NQR_line_MHz": 6.29}, "Ti2": {"Vzz_1e21_V_per_m2": 7.26, "asymmetry": 0.15, "Vzz_axis": "towards a neighbouring F", "isotope": "49Ti", "quadrupole_coupling_size_MHz": 43.3, "highest_NQR_line_MHz": 9.27}, "F1": {"Vzz_1e21_V_per_m2": 3.12, "asymmetry": 0.32}, "F2": {"Vzz_1e21_V_per_m2": 3.61, "asymmetry": 0.87}, "F3": {"Vzz_1e21_V_per_m2": 3.92, "asymmetry": 0.41}, "F4": {"Vzz_1e21_V_per_m2": 4.77, "asymmetry": 0.5}, "F5": {"Vzz_1e21_V_per_m2": 4.23, "asymmetry": 0.27}, "F6": {"Vzz_1e21_V_per_m2": 3.75, "asymmetry": 0.56}, "F7": {"Vzz_1e21_V_per_m2": 4.57, "asymmetry": 0.35}, "F8": {"Vzz_1e21_V_per_m2": 3.83, "asymmetry": 0.38}, "F9": {"Vzz_1e21_V_per_m2": 3.84, "asymmetry": 0.54}}}, "structure": {"cell": {"a": 14.284, "b": 8.779, "c": 10.047, "beta": 97.86}, "sites": [["Li", "4e", 0, 0.1929, 0.25], ["Li", "8f", 0.0154, 0.3477, 0.5159], ["Li", "8f", 0.1414, 0.1555, 0.7815], ["Li", "8f", 0.1701, 0.3031, 0.0454], ["Li", "8f", 0.203, 0.1432, 0.428], ["Ti", "4a", 0, 0, 0], ["Ti", "8f", 0.1596, 0.4978, 0.2882], ["F", "8f", 0.0748, 0.1694, 0.4289], ["F", "8f", 0.075, 0.0005, 0.1729], ["F", "8f", 0.0772, 0.1713, 0.9385], ["F", "8f", 0.0801, 0.4897, 0.9366], ["F", "8f", 0.0857, 0.3346, 0.181], ["F", "8f", 0.0959, 0.3403, 0.6846], ["F", "8f", 0.2316, 0.3299, 0.8839], ["F", "8f", 0.2393, 0.3446, 0.3901], ["F", "8f", 0.2497, 0.0249, 0.8501]], "relaxed_in": "r²SCAN+U (U = 1.4 eV on Ti)", "starting_structure": "a calculated one from the Materials Project"}, "ground_state": {"method": "r²SCAN+U", "program": "dft", "energy_above_hull_meV_per_atom": 2, "magnetic_order": "ferromagnetic", "kind_of_order_is_decided_in_this_method": false}, "notes_on_the_results": {"notes": ["Where the asymmetry is near 1, Vzz's sign and axis say little.", "The remaining notes are on the crystal's structure and ground state.", "The magnetic order is undecided, since the lowest states are too close to rank with confidence.", "The electrons with a U may settle in several states, and this is the lowest that a search found in this cell."]}, "run_times": {"this_property": ["r²SCAN+U single point with electric field gradients (60 atoms, 72 k-points, spin-polarised): 2.0 min on 16 vCPUs (AMD EPYC)."]}}